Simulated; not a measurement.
{"formula": "RhIrZn4Si2", "space_group": "P-6m2", "property": "plasma frequency and Fermi velocity", "method": {"name": "r²SCAN", "program": "The DFT code and BoltzTraP2 26.3.1", "known_error": "In our tests on 28 metals, its plasma frequencies missed the measured ones by 13% in the median and were mostly too high, most of all in the magnets Fe and FeSn, at 1.7 and 2.6 times the measured."}, "notes": ["BoltzTraP2 interpolated the bands from 150 irreducible k-points. The sums over the Fermi surface are at 300 K, without spin–orbit coupling. The plasma frequency is Drude's, unscreened. All electrons are taken to have one mean free path λ, which isn't calculated. Correlations that make electrons heavier are left out."], "structure": {"cell": {"a": 4.039, "c": 8.243}, "sites": [["Rh", "1a", 0, 0, 0], ["Ir", "1d", "1/3", "2/3", 0.5], ["Zn", "2g", 0, 0, 0.3216], ["Zn", "2h", "1/3", "2/3", 0.1747], ["Si", "1e", "2/3", "1/3", 0], ["Si", "1f", "2/3", "1/3", 0.5]], "relaxed_in": "r²SCAN", "starting_structure": "a calculated one from the Open Quantum Materials Database"}, "values": {"plasma_frequency_eV": 5.81, "rms_fermi_velocity_1e5_m_per_s": 10.8, "resistivity_times_mean_free_path_1e-16_ohm_m2": 16.3, "lowest_plasma_frequency_eV": 2.54, "highest_plasma_frequency_eV": 6.89, "resistivity_times_mean_free_path_along_best_axis_1e-16_ohm_m2": 11.8, "resistivity_times_mean_free_path_along_worst_axis_1e-16_ohm_m2": 72.9}, "ground_state": {"method": "r²SCAN", "program": "dft", "energy_above_hull_meV_per_atom": 2, "magnetic_order": "none"}, "notes_on_the_results": {"notes": ["The plasma frequency is 6.89 eV in the ab plane and 2.54 along c, with a root mean square of 5.81. On their own k-mesh, these sums have 0.16 states per eV and atom at the Fermi level.", "The resistivity times λ is 11.8 × 10⁻¹⁶ Ω m² in the ab plane and 72.9 along c, with a harmonic mean of 16.3."]}, "run_times": {"this_property": ["r²SCAN single point with band energies, 2 runs (8 atoms, 500 k-points): 15 s (bands at 76 k-points) and 24 s (bands at 150 k-points) on 4 vCPUs (AMD EPYC).", "r²SCAN single point with band energies (8 atoms, 500 k-points, bands at 320 k-points): 14 s on 16 vCPUs (AMD EPYC).", "BoltzTraP2, band interpolation and Boltzmann transport, 2 runs (8 atoms, 4 bands): 7 s (150 irreducible k-points) and 8 s (76 irreducible k-points) on 4 vCPUs (AMD EPYC).", "Together these used 7.3 vCPU-minutes."]}}